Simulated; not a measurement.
{"formula": "Bi3Ru3O11", "space_group": "Pn-3", "property": "vacancy", "of": {"defect": "Bi vacancy", "charge": 0}, "method": {"name": "r²SCAN supercell, relaxed in a fixed cell", "program": "dft", "known_error": "In 25 pure metals the vacancy's energy was 0.3 eV from the measured one on average and up to 1.1 eV off; no alloy or metallic compound was checked, and of magnetic compounds only two oxides, whose O vacancies were 0.3 and 0.9 eV too high."}, "notes": ["An element's sites are numbered in the order in which the structure lists them.", "The values leave out spin–orbit coupling.", "The remaining notes are on the crystal's structure and ground state.", "Without a U, r²SCAN can turn an insulating oxide or halide with moments into a metal.", "The magnetic orders were compared without spin–orbit coupling, which is strong on Ru, and can change which is lowest.", "r²SCAN can give a metal moments that are too large, or that the real one lacks, and can choose the wrong order."], "caution": "The crystal's structure or ground state is in some doubt; see the notes after the results.", "structure": {"origin_choice": 2, "cell": {"a": 9.312}, "sites": [["Bi", "4b", 0, 0, 0], ["Bi", "8e", 0.3837, 0.3837, 0.3837], ["Ru", "12g", 0.113, 0.75, 0.25], ["O", "8e", 0.1475, 0.1475, 0.1475], ["O", "12f", 0.59, 0.25, 0.25], ["O", "24h", 0.0364, 0.1002, 0.7561]], "relaxed_in": "r²SCAN", "starting_structure": "a measured one from the Crystallography Open Database"}, "values": {"formation_energy_with_its_atom_put_in_its_element_eV": null, "element_as": null, "change_of_net_moment_muB": null}, "ground_state": {"method": "r²SCAN", "program": "dft", "energy_above_hull_meV_per_atom": 0, "magnetic_order": "ferrimagnetic", "kind_of_order_is_decided_in_this_method": false}, "notes_on_the_results": {"notes": ["Its energy isn't settled. With the atom put back, the supercell doesn't return to the crystal's state, but stays 0.53 eV above it. In a supercell of 68 atoms that repeats every 9.3 Å, the calculation gave 3.06 eV for the vacancy on Bi1, against rhombohedral Bi (space group R-3m). Relaxed again without the vacancy, the supercell stays 0.53 eV above the undistorted crystal, so the vacancy is set against the undistorted one, with only 0.05 eV taken off for that. The cell's net moment changed by −2.03 μB. A lone vacancy's energy in this crystal may be very different, so nothing here counts as a value. A learned potential (PET-OMat) gave DFT its first guess.", "The remaining notes are on the crystal's structure and ground state.", "One compound that might be among its lowest competing phases, Bi₁₅Ru₁₆O₅₅ (from the Materials Project, space group Cm, with 172 atoms in its primitive cell), went uncalculated, so the energy above the hull may be too low.", "The magnetic order is undecided, since the lowest states are too close to rank with confidence.", "In its magnetic order, a distortion shifts atoms by up to 0.03 Å, which is averaged out in the structure that is given."]}, "run_times": {"this_property": ["The learned potential PET-OMat, relaxations of a supercell with a vacancy (67 atoms, 4 defect positions): 1.7 min on 16 vCPUs (AMD EPYC).", "r²SCAN relaxation in a fixed cell, 5 runs (3×3×3 k-mesh, spin-polarised): from 67 s (67 atoms, 7 steps) to 11 min (67 atoms, 16 steps) on 16 vCPUs (AMD EPYC), summing to 29 min.", "r²SCAN single point, 12 runs (spin-polarised): from 33 s (68 atoms, 3×3×3 k-mesh) to 9.2 min (68 atoms, 196 k-points) on 16 vCPUs (AMD EPYC), summing to 43 min.", "Together these used 20 vCPU-hours.", "Its runs, timed or not, include those on the perfect crystal, but not any shared ones behind its element's energy."]}}